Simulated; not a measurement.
{"formula": "TmNiAl2", "space_group": "Cmcm", "property": "Bader charges", "method": {"name": "r²SCAN, with Bader's analysis of the density", "program": "our DFT code", "known_error": "In our tests on ten compounds of lanthanides with 4f in the core, our DFT code's charge on the lanthanide was 0.03 to 0.08 e higher than VASP's, and no other element's differed by more."}, "notes": ["A Bader charge is not an oxidation state: in a salt it's usually smaller, and in an alloy it also counts how the atoms share the space.", "Our own script averages the atoms' charges, and gives any maximum of the density on a bond between two like atoms of a non-metal or metalloid to those atoms.", "Electrons between the atoms, as in an electride, count as an atom's unless the density has a maximum there.", "The remaining notes are on the crystal's structure and ground state.", "Tm is calculated as trivalent, with its 4f electrons held in the core, so their moment and levels are left out. Its PAW file is pslibrary's, regenerated with an added f projector that was set by agreement with VASP."], "values": {"mean_charges_e": {"Tm": 1.48, "Ni": -3.16, "Al": 0.84}, "mean_basin_volumes_Å3": {"Tm": 16.0, "Ni": 26.2, "Al": 13.0}}, "structure": {"cell": {"a": 4.018, "b": 9.963, "c": 6.811}, "sites": [["Tm", "4c", 0, 0.0621, 0.25], ["Ni", "4c", 0, 0.7852, 0.25], ["Al", "8f", 0, 0.3443, 0.0542]], "relaxed_in": "r²SCAN", "starting_structure": "a calculated one from the Materials Project"}, "ground_state": {"method": "r²SCAN", "program": "our DFT code", "energy_above_hull_meV_per_atom": 0, "magnetic_order_without_4f_moments": "none"}, "run_times": {"this_property": ["Our DFT code, r²SCAN single point with Bader charges (8 atoms, 640 k-points): 32 s on 4 vCPUs (AMD EPYC)."]}}